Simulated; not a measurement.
{"title": "N₂H₄(g) + H* → N₂H₃* + H₂(g), at a surface Ga atom on GaN(11-20)", "sort": "exchange with a surface group", "process": "epitaxy on GaN from the vapour, or its doping, pretreatment or contamination", "equation": "N₂H₄(g) + H* → N₂H₃* + H₂(g)", "surface": "GaN(11-20): the unreconstructed a-plane. It is clean but for the reacting site. The site is two bonded surface atoms (Ga and N), which each bear H. The step takes place at the first of those two atoms. In the equation, * marks a group on the surface.", "molecules": ["hydrazine"], "series": [{"series": "exchange with a surface group, as the reaction changes (crystal: GaN; face: (11-20); cover of the other sites: none; other atom's group: H; at a surface Ga atom)", "what_changes": "the reaction", "here": "N₂H₄(g) + H* → N₂H₃* + H₂(g)"}, {"series": "exchange with a surface group, as the face changes (reaction: N₂H₄(g) + H* → N₂H₃* + H₂(g); crystal: GaN; cover of the other sites: none; other atom's group: H; at a surface Ga atom)", "what_changes": "the face", "here": "(11-20)"}, {"series": "exchange with a surface group, as the crystal changes (reaction: N₂H₄(g) + H* → N₂H₃* + H₂(g); face: (11-20); cover of the other sites: none; other atom's group: H)", "what_changes": "the crystal", "here": "GaN, at a surface Ga atom"}], "method": {"slab": "The slab has 5 atomic layers, and was built at the bulk's r²SCAN+rVV10 lattice constants. Its lowest layer is held, as is the underside's ending of H. The top's reconstruction and cover were chosen, and weren't tested against others. For this record DFT relaxed all but the 32 held atoms of the slab's 98 (Ga₄₀N₄₀H₁₈), in a periodic cell of 11.01 by 10.35 Å at 90° (1.14 nm²) that is 25 Å high. Any DFT that went into making the slab beforehand, as for its lattice constants, was done in our DFT code, another plane-wave PAW code.", "dft": "Plane-wave PAW DFT in VASP 6.6.1, with a cutoff of 500 eV, a 2×2 mesh of k-points shifted from Γ by 0.5 and 0.5 of a step, Gaussian smearing of 0.02 eV and a dipole correction. Each gas is one molecule in a box, at the same cutoff. The PAW datasets are VASP's Ga_d, H_GW and N_GW_new, whose projectors are applied in real space on slabs. Structures were converged on r²SCAN+rVV10's own forces, to 0.03 eV/Å unless a doubt says otherwise, by our optimiser, in which a learned potential only chooses the next point. Each energy is then a single point from a fresh start, with its total moment held at a whole number. Where a closed shell on a slab had orbitals that polarise easily, or a narrow gap, a start with opposed moments was tried too, and a triplet if that won, if the gap was narrow or, in r²SCAN+rVV10, if one atom had filled and empty levels close together. A molecule with a small gap was tried at other total moments. Other methods began from r²SCAN+rVV10's moments, and on a slab kept an open shell's total. The lowest state is given, and that search can miss a lower one. The values in HSE06-D3(BJ), rev-vdW-DF2 and RPBE are such single points on r²SCAN+rVV10's structures, and not those methods' own minima or saddles. RPBE has no dispersion term, so can put a state that dispersion binds, as it does a large adsorbed molecule, far too high. Short launches in RPBE start each run, seed its spins, and print the charges of r²SCAN+rVV10's orbitals, which they then hold still. Their energies and forces, of which VASP can warn, aren't used.", "search": "Paths were searched with the potential PET-MAD (PET-MAD-S 1.6, learned from r²SCAN without spin), with D3(BJ) added. From 1 choice of reacting atoms it relaxed 112 poses with the bonds half made, tried to climb from 16 of them to saddles, and drove the bonds from 10 other starts, and found 18 paths, repeats included. 2 of the lowest paths were then tried in DFT. The record gives one that runs downhill from the gas if there is one, and otherwise the lowest, preferring those without side reactions. Each saddle has a negative curvature in DFT, and was followed down on both sides. A lower path, or another reaction altogether, may exist. Any barrier between the gas and the path's start wasn't searched for in DFT.", "zero_point_terms": "They are harmonic, from the vibrations of 12 atoms at and around the reacting bonds, with all the others held. Each is for r²SCAN+rVV10's own states, and needn't suit a method whose value is between others. DFT's are from central differences of 0.03 Å, which soften the turning of an X–H, so that a free H₂'s or HF's reads up to about 200i cm⁻¹. "}, "known_errors": ["This sort of step hasn't been checked against measurements. Where 17 of our saddles' energies from the gas were set against experiments, mostly for small molecules on silicon and metals, r²SCAN+rVV10 was off by 0.38 eV on average (70% of their mean size), and too low in 16. On the same structures the error was 0.30 eV (55%) in rev-vdW-DF2, 0.28 eV (51%) in RPBE. These checks, and any counts of repeated searches, are from calculations in our DFT code, another code. On our DFT code's structures for 81 cases, VASP's barriers and energies differed from that code's by a mean 0.016 eV in r²SCAN+rVV10 (1.4% of their mean size), by 0.009 eV or less in HSE06-D3(BJ) and RPBE (under 1%), and by 0.031 eV in rev-vdW-DF2 (3%). In the 38 quickest of 64 cases that were repeated whole, r²SCAN+rVV10's values differed by a median 0.013 eV (1%). But three of those searches ended with another path or site, and had values up to fourfold, or 1.5 eV, apart.", "In 94 random steps of this kind, a second search with two to four times the tries found a path more than 0.1 eV lower, or one with no barrier, in 6, where barriers averaged 1.0 eV. Six slower ones hadn't ended, and neither search can find a mechanism that wasn't among its routes.", "In our DFT code, a finer k-mesh moved barriers and reaction energies by under 0.01 eV on average (under 1%), and by 0.17 eV at most.", "Energies are electronic ones, extrapolated to no smearing, with no zero-point, thermal or entropy terms and no spin–orbit coupling. They hold for this slab and coverage, and the slab's size wasn't varied for this case."], "reacting_bonds": {"site_and_mechanism": "the molecule's H atom bonds to the surface group's H atom, and the rest of the molecule stays on the surface", "bonds_to_form": ["H101–H97"], "bonds_to_break": ["N100–H101", "Ga10–H97"], "pairs_that_the_search_drew_together": ["N100–Ga10"]}, "outcome": "One saddle was found on the path.", "values": [{"quantity": "barrier", "definition": "The energy of the saddle less that of the path's start.", "eV": {"r²SCAN+rVV10": 1.7, "HSE06-D3(BJ)": 1.79, "rev-vdW-DF2": 1.59, "RPBE": 1.6}, "agreement": "The slab's 3 methods with dispersion span 0.20 eV, or 12% of r²SCAN+rVV10's value.", "zero_point_term_to_add_eV": {"r²SCAN+rVV10": -0.15}}, {"quantity": "saddle's energy from the gas", "definition": "The energy of the saddle less that of the reactants apart. It's negative where the saddle lies below the gas's level.", "eV": {"r²SCAN+rVV10": -0.36, "HSE06-D3(BJ)": -0.24, "rev-vdW-DF2": -0.29, "RPBE": 0.41}, "agreement": "The slab's 3 methods with dispersion agree on the sign, and span 0.12 eV, or 33% of r²SCAN+rVV10's value. RPBE, without dispersion, has the opposite sign to r²SCAN+rVV10.", "zero_point_term_to_add_eV": {"r²SCAN+rVV10": -0.05}}, {"quantity": "reverse barrier", "definition": "The energy of the saddle less that of the path's end.", "eV": {"r²SCAN+rVV10": 0.57, "HSE06-D3(BJ)": 0.55, "rev-vdW-DF2": 0.51, "RPBE": 0.39}, "agreement": "The slab's 3 methods with dispersion span 0.06 eV, or 11% of r²SCAN+rVV10's value.", "zero_point_term_to_add_eV": {"r²SCAN+rVV10": 0.01}}, {"quantity": "adsorption energy", "definition": "The energy of the path's start less that of the reactants apart. It's negative where the gas binds, before it reacts. Only places near the reacting sites were searched.", "eV": {"r²SCAN+rVV10": -2.06, "HSE06-D3(BJ)": -2.02, "rev-vdW-DF2": -1.88, "RPBE": -1.18}, "agreement": "The slab's 3 methods with dispersion agree on the sign, and span 0.18 eV, or 9% of r²SCAN+rVV10's value. RPBE, without dispersion, has the same sign as r²SCAN+rVV10.", "zero_point_term_to_add_eV": {"r²SCAN+rVV10": 0.1}}, {"quantity": "reaction energy", "definition": "The energy of the products apart less that of the reactants apart. It's negative where the step releases energy. The surface after was relaxed from this path's end, and may not be in its lowest form.", "eV": {"r²SCAN+rVV10": -0.75, "HSE06-D3(BJ)": -0.59, "rev-vdW-DF2": -0.68, "RPBE": -0.06}, "agreement": "The slab's 3 methods with dispersion agree on the sign, and span 0.16 eV, or 21% of r²SCAN+rVV10's value. RPBE, without dispersion, has the same sign as r²SCAN+rVV10.", "zero_point_term_to_add_eV": {"r²SCAN+rVV10": -0.16}}, {"quantity": "reaction energy to the lowest product found", "definition": "The same equation's energy, to the lowest product of a separate search over sites and conformers, which a learned potential proposed and DFT relaxed. No path to that product was calculated. This case's series take this value. In it Ga5 is bonded to N4, N19 and N7; Ga10 is bonded to N12, N100, N24 and N7; N100 is bonded to H102, N99 and Ga10. It's also held by Ga14–N99.", "eV": {"r²SCAN+rVV10": -0.89, "HSE06-D3(BJ)": -0.73, "rev-vdW-DF2": -0.84, "RPBE": -0.16}, "agreement": "The slab's 3 methods with dispersion agree on the sign, and span 0.16 eV, or 18% of r²SCAN+rVV10's value. RPBE, without dispersion, has the same sign as r²SCAN+rVV10."}, {"quantity": "reaction energy before anything leaves", "definition": "The energy of the path's end less that of the reactants apart.", "eV": {"r²SCAN+rVV10": -0.93, "HSE06-D3(BJ)": -0.79, "rev-vdW-DF2": -0.8, "RPBE": 0.02}, "agreement": "The slab's 3 methods with dispersion agree on the sign, and span 0.14 eV, or 15% of r²SCAN+rVV10's value.", "zero_point_term_to_add_eV": {"r²SCAN+rVV10": -0.06}}, {"quantity": "desorption energy of what leaves", "definition": "The energy of the products apart less that of the path's end. It includes the surface's relaxation afterwards, and no barrier to it was searched for.", "eV": {"r²SCAN+rVV10": 0.18, "HSE06-D3(BJ)": 0.2, "rev-vdW-DF2": 0.11, "RPBE": -0.08}, "agreement": "The slab's 3 methods with dispersion agree on the sign, and span 0.09 eV, or 50% of r²SCAN+rVV10's value. RPBE, without dispersion, has the opposite sign to r²SCAN+rVV10.", "zero_point_term_to_add_eV": {"r²SCAN+rVV10": -0.1}}], "rate_constants": {"about": "log₁₀ of rates in s⁻¹ over one saddle at one site, by harmonic transition-state theory. Each takes its method's energies, and r²SCAN+rVV10's quantum vibrations of the atoms that the zero-point terms cover, with those under 50 cm⁻¹ raised to that. The spread is that of the methods with dispersion. It isn't the whole error, since tunnelling, other paths, anharmonic motion and the other atoms' entropy are left out. None is given where a barrier is too low for the theory, or from a molecule that the method binds by under 3kT. They haven't been checked against measurements, and aren't rates of growth or etching.", "tables": [{"of": "From the gas over the saddle. It's for a free site and an ideal gas at 1 Torr, and holds while adsorbed molecules mostly desorb again. None is given where they would mostly fill the site.", "rates": [{"celsius": 700, "log10_per_second": {"r²SCAN+rVV10": 3.2, "HSE06-D3(BJ)": 2.5, "rev-vdW-DF2": 2.8, "RPBE": -0.8}, "spread_in_decades": 0.7}, {"celsius": 900, "log10_per_second": {"r²SCAN+rVV10": 2.9, "HSE06-D3(BJ)": 2.4, "rev-vdW-DF2": 2.6, "RPBE": -0.4}, "spread_in_decades": 0.5}, {"celsius": 1100, "log10_per_second": {"r²SCAN+rVV10": 2.8, "HSE06-D3(BJ)": 2.3, "rev-vdW-DF2": 2.5, "RPBE": -0.1}, "spread_in_decades": 0.5}]}, {"of": "From the path's start over the saddle. The molecule can desorb instead, so this doesn't rank gases by how readily they react.", "rates": [{"celsius": 700, "log10_per_second": {"r²SCAN+rVV10": 4.7, "HSE06-D3(BJ)": 4.3, "rev-vdW-DF2": 5.3, "RPBE": 5.3}, "spread_in_decades": 1.0}, {"celsius": 900, "log10_per_second": {"r²SCAN+rVV10": 6.1, "HSE06-D3(BJ)": 5.8, "rev-vdW-DF2": 6.6, "RPBE": 6.6}, "spread_in_decades": 0.8}, {"celsius": 1100, "log10_per_second": {"r²SCAN+rVV10": 7.1, "HSE06-D3(BJ)": 6.8, "rev-vdW-DF2": 7.5, "RPBE": 7.5}, "spread_in_decades": 0.7}]}]}, "notes": ["HSE06-D3(BJ)'s exact exchange is on VASP's coarser grid (PRECFOCK = Fast). "], "states": {"about": "All of these are r²SCAN+rVV10's, unless a key names another method. An atom's number is its place in the cell, and a bonded neighbour is any atom within about 1.3 times the sum of the covalent radii, which at a saddle can be a mere contact. Energies count from the surface before the step, with any arriving gas far away. An imaginary wavenumber is from DFT's curvature along a direction that the optimiser's model gave, so its size is roughly a lower limit. Stiff vibrations are the harmonic ones above 1300 cm⁻¹, of the atoms around the reacting bonds alone. A slab's gap and edges are those of the whole thin slab at its k-points, surface states and underside included, so they aren't the material's own. Those points omit Γ, so they can overstate even the slab's gap, and serve only to compare states. Where a molecule has no bound empty level, its LUMO is a state of its box. The dipole is the whole cell's, and is positive where its positive end is on top. Bader's charges are from VASP's smooth valence density, in basins that critic2 found, and in tests lay up to 0.23 e from those of our DFT code (about 6% of Si's, and 10% of H's). ", "in_order": [{"state": "the surface before the step", "is": "a minimum", "lengths_Å": {"Ga10–H97": 1.54}, "stiff_vibrations_per_cm": [1998, 3441], "bonded_neighbours_Å": {"Ga10": "H97 1.54, N12 1.89, N24 2.00, N7 2.06", "H97": "Ga10 1.54"}, "bader_charges_e": {"Ga10": 1.45, "H97": -0.35}, "gap_eV": {"r²SCAN+rVV10": 2.66, "HSE06-D3(BJ)": 3.52}, "band_edges_from_the_vacuum_eV": {"r²SCAN+rVV10": {"highest_filled": -5.73, "lowest_empty": -3.07}, "HSE06-D3(BJ)": {"highest_filled": -6.19, "lowest_empty": -2.67}}, "dipole_e_Å": 0.08}, {"state": "the arriving gas", "is": "a molecule of N₂H₄", "lengths_Å": {"N100–H101": 1.01}, "stiff_vibrations_per_cm": [1331, 1667, 1681, 3417, 3431, 3526, 3533], "bonded_neighbours_Å": {"N100": "H101 1.01, H102 1.02, N99 1.44", "H101": "N100 1.01"}, "bader_charges_e": {"N100": -0.8, "H101": 0.41}, "homo_lumo_gap_eV": {"r²SCAN+rVV10": 5.73, "HSE06-D3(BJ)": 6.29}}, {"state": "the path's start", "is": "a minimum", "energy_eV": -2.06, "lengths_Å": {"H101–H97": 3.66, "N100–H101": 1.02, "Ga10–H97": 1.55, "N100–Ga10": 4.47}, "bonded_neighbours_Å": {"Ga10": "H97 1.55, N12 1.90, N24 2.00, N7 2.03", "H97": "Ga10 1.55", "N100": "H101 1.02, H102 1.03, N99 1.45, Ga5 2.03", "H101": "N100 1.02"}, "bader_charges_e": {"Ga10": 1.46, "H97": -0.37, "N100": -0.93, "H101": 0.46, "sum over the atoms from the gas": 0.09}, "gap_eV": {"r²SCAN+rVV10": 2.67, "HSE06-D3(BJ)": 3.54}, "dipole_e_Å": 0.53, "other_bonds_since_the_reactants": "Ga5–N100 formed"}, {"state": "the saddle", "is": "a saddle", "energy_eV": -0.36, "lengths_Å": {"H101–H97": 0.9, "N100–H101": 1.63, "Ga10–H97": 1.95, "N100–Ga10": 3.68}, "angles_deg": {"N100–H101–H97": 168, "Ga10–H97–H101": 118}, "imaginary_wavenumber_per_cm": 418, "stiff_vibrations_per_cm": [1314, 1363, 1645, 2192, 3331, 3353, 3406, 3496], "bonded_neighbours_Å": {"Ga10": "N12 1.86, N7 1.91, N24 1.94, H97 1.95", "H97": "H101 0.90, Ga10 1.95", "N100": "H102 1.02, N99 1.44, Ga5 1.93", "H101": "H97 0.90"}, "bader_charges_e": {"Ga10": 1.55, "H97": -0.31, "N100": -0.88, "H101": 0.26}, "gap_eV": {"r²SCAN+rVV10": 2.97, "HSE06-D3(BJ)": 3.84}, "dipole_e_Å": 0.43, "other_bonds_since_the_reactants": "Ga5–N100 formed"}, {"state": "the path's end", "is": "a minimum", "energy_eV": -0.93, "lengths_Å": {"H101–H97": 0.76, "N100–H101": 3.89, "Ga10–H97": 2.26, "N100–Ga10": 4.3}, "stiff_vibrations_per_cm": [1368, 1428, 1529, 3120, 3431, 3440, 3443, 4072], "bonded_neighbours_Å": {"Ga10": "N12 1.83, N7 1.88, N24 1.88", "H97": "H101 0.76", "N100": "H102 1.02, N99 1.49, Ga5 1.93", "H101": "H97 0.76"}, "bader_charges_e": {"Ga10": 1.56, "H97": -0.03, "N100": -0.92, "H101": 0.04}, "gap_eV": {"r²SCAN+rVV10": 2.97, "HSE06-D3(BJ)": 3.9}, "dipole_e_Å": 0.38, "other_bonds_since_the_reactants": "Ga5–N100 and Ga9–N99 formed"}, {"state": "the surface after the step", "is": "a minimum", "lengths_Å": {"N100–Ga10": 4.31}, "stiff_vibrations_per_cm": [1367, 1429, 1529, 3126, 3432, 3442, 3444], "bonded_neighbours_Å": {"Ga10": "N12 1.83, N7 1.87, N24 1.87", "N100": "H102 1.02, N99 1.49, Ga5 1.93"}, "bader_charges_e": {"Ga10": 1.53, "N100": -0.92}, "gap_eV": {"r²SCAN+rVV10": 2.87, "HSE06-D3(BJ)": 3.8}, "band_edges_from_the_vacuum_eV": {"r²SCAN+rVV10": {"highest_filled": -5.59, "lowest_empty": -2.71}, "HSE06-D3(BJ)": {"highest_filled": -6.1, "lowest_empty": -2.3}}, "dipole_e_Å": 0.31, "other_bonds_since_the_reactants": "Ga5–N100 and Ga9–N99 formed"}, {"state": "the leaving gas", "is": "a molecule of H₂", "lengths_Å": {"H101–H97": 0.74}, "stiff_vibrations_per_cm": [4380], "bonded_neighbours_Å": {"H97": "H101 0.74", "H101": "H97 0.74"}, "bader_charges_e": {"H97": 0.03, "H101": -0.03}, "homo_lumo_gap_eV": {"r²SCAN+rVV10": 10.87, "HSE06-D3(BJ)": 11.46}}]}, "structures": {"about": "Positions in Å of the reacting groups and the atoms that hold them, with the vacuum along +z. The slab is periodic in its plane, so two bonded atoms may be printed a cell apart. The minima and saddles are r²SCAN+rVV10's.", "the path's start": "Ga5 4.70 2.63 13.61; N7 4.60 4.55 13.64; Ga9 0.73 5.34 13.43; Ga10 6.50 5.25 13.83; N12 6.43 7.14 13.66; N24 7.30 4.57 12.12; H97 7.10 4.65 15.13; N99 2.76 2.63 15.85; N100 3.92 1.93 15.34; H101 4.68 2.04 16.00; H102 3.79 0.91 15.19; H103 2.02 2.46 15.15; H104 2.47 2.18 16.71", "the saddle": "Ga5 4.68 2.63 13.67; N7 4.55 4.57 13.49; Ga9 0.73 5.33 13.45; Ga10 6.33 5.26 13.64; N12 6.44 7.12 13.70; N24 7.31 4.56 12.12; H97 6.32 4.38 15.38; N99 3.11 3.54 15.83; N100 4.34 2.84 15.56; H101 5.64 3.83 15.56; H102 4.46 2.03 16.16; H103 2.31 2.94 15.60; H104 3.06 3.78 16.82", "the path's end": "Ga5 4.49 2.70 13.75; N7 4.64 4.64 13.55; Ga9 0.94 5.19 13.62; Ga10 6.37 5.38 13.44; N12 6.46 7.19 13.70; N24 7.37 4.56 12.07; H97 7.36 4.62 15.33; N99 2.11 3.80 15.14; N100 3.33 2.95 15.27; H101 7.08 3.95 15.10; H102 2.99 2.07 15.66; H103 1.36 3.11 14.94; H104 1.96 4.20 16.06"}, "run_times": ["relaxations with the learned potential PET-MAD and D3(BJ) (98 atoms): 42 s on 8 vCPUs (AMD EPYC).", "search for the step's paths with the learned potential PET-MAD and D3(BJ), 2 runs (104 atoms): 1,490 to 1,906 s each on 16 vCPUs (AMD EPYC, Intel Xeon).", "r²SCAN+rVV10 relaxation in VASP, with the learned potential PET-MAD choosing the steps, 9 runs (98 to 104 atoms): 620 to 1,243 s each on 32 vCPUs (AMD EPYC, Intel Xeon).", "r²SCAN+rVV10 single point in VASP, after a rough start in RPBE, 12 runs (98 to 104 atoms): 418 to 964 s each on 32 vCPUs (AMD EPYC, Intel Xeon).", "r²SCAN+rVV10 relaxation of a molecule in VASP, with the learned potential PET-MAD choosing the steps, 2 runs (2 to 6 atoms): 57 to 156 s each on 8 vCPUs (AMD EPYC).", "r²SCAN+rVV10 single point of a molecule in VASP, after a rough start in RPBE, 2 runs (2 to 6 atoms): 70 to 120 s each on 8 vCPUs (AMD EPYC).", "r²SCAN+rVV10 search for saddles and their ends in VASP, with the learned potential PET-MAD choosing the steps (104 atoms): 9,534 s on 32 vCPUs (Intel Xeon).", "rev-vdW-DF2 single point of a molecule in VASP, after a rough start in RPBE, 2 runs (2 to 6 atoms): 31 to 33 s each on 8 vCPUs (AMD EPYC).", "RPBE single point of a molecule in VASP, after a rough start in RPBE, 2 runs (2 to 6 atoms): 16 to 25 s each on 8 vCPUs (AMD EPYC).", "HSE06-D3(BJ) single point of a molecule in VASP, after a rough start in RPBE, 2 runs (2 to 6 atoms): 22 to 34 s each on 8 vCPUs (AMD EPYC, Intel Xeon).", "rev-vdW-DF2 single point in VASP, after a rough start in RPBE, 6 runs (98 to 104 atoms): 298 to 447 s each on 32 vCPUs (AMD EPYC).", "RPBE single point in VASP, after a rough start in RPBE, 6 runs (98 to 104 atoms): 236 to 398 s each on 32 vCPUs (AMD EPYC, Intel Xeon).", "HSE06-D3(BJ) single point in VASP, after a rough start in RPBE, 6 runs (98 to 104 atoms): 3,266 to 5,170 s each on 32 vCPUs (AMD EPYC).", "r²SCAN+rVV10 force constants by finite differences in VASP, 5 runs (98 to 104 atoms): 9,639 to 17,393 s each on 32 vCPUs (AMD EPYC, Intel Xeon).", "r²SCAN+rVV10 force constants by finite differences in VASP, 2 runs (2 to 6 atoms): 259 to 893 s each on 8 vCPUs (AMD EPYC, Intel Xeon).", "search for the lowest product with the learned potential PET-MAD and D3(BJ), 2 runs (104 atoms): 276 to 279 s each on 16 vCPUs (AMD EPYC)."]}